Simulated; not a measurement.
{"series": "Capture at the (+2/+1) level of Cu_Zn in wurtzite ZnO, alone and with a neighbouring defect", "what_changes": "the neighbour", "about": "These values are gathered from the members' own records, and the series may have further members that aren't given here. A pair of members is compared in the methods that have both. The methods disagree on it if two put it in opposite orders, each by more than any stated margin, and it's otherwise too close to tell if one is within that margin. Signs are counted likewise. A percentage is null where the mean size is within the margin. Agreement between methods doesn't show that they're right.", "quantities": [{"quantity": "the level above the valence band, in eV", "methods_and_checks": ["DFT, in supercells of 120 to 224 sites, with the screened hybrid HSE06, r²SCAN with 1/ε∞ of exact exchange (DD-r²SCAN), the middle-range hybrid HISS and plain r²SCAN. Each has its own band edges and its own curves, along the line between the two charges' minima. A small v is a vacancy. HSE06's levels passed their lab check, missing 55 measured ones, mostly in Si, Ge and GaN, by 0.13 eV on average (10% of the gap), while HISS's and r²SCAN's failed it. HSE06's differences within a host missed by 0.14 eV, nearly their own mean size, its only three in oxides were about 0.4 eV too shallow, and no gate oxide or silicon nitride was checked."], "members": [{"member": "Cu_Zn–v_O", "HSE06": 1.63, "DD-r²SCAN": 2.21, "HISS": 2.07}, {"member": "Cu_Zn–Si_Zn", "note": "Its own record has further notes.", "HSE06": 1.83, "DD-r²SCAN": 2.45, "HISS": 2.32, "r²SCAN": 0.8}, {"member": "Cu_Zn–S_O", "note": "Its own record has further notes. In Cu_Zn–S_O(+2), S has left its site. It's outside the gap in r²SCAN.", "HSE06": 0.42, "HISS": 1.05}, {"member": "Cu_Zn–Zn_i", "note": "Its own record has further notes. In Cu_Zn–Zn_i(+2), Cu has left its site. In Cu_Zn–Zn_i(+1), Cu has left its site. It's outside the gap in r²SCAN.", "HSE06": 0.6, "DD-r²SCAN": 1.12, "HISS": 0.95, "r²SCAN": -0.36}, {"member": "Cu_Zn–Sn_Zn", "note": "Its own record has further notes.", "HSE06": 1.83, "DD-r²SCAN": 2.44, "HISS": 2.34, "r²SCAN": 0.74}]}, {"quantity": "the mean of the two charges' relaxation energies, in eV", "methods_and_checks": ["DFT, in supercells of 120 to 224 sites, with the screened hybrid HSE06, r²SCAN with 1/ε∞ of exact exchange (DD-r²SCAN), the middle-range hybrid HISS and plain r²SCAN. Each has its own band edges and its own curves, along the line between the two charges' minima. A small v is a vacancy. These missed their lab check: 20 in HSE06, mostly in GaN, were too large by 0.17 eV on average (53% of their mean), as an offset and not a factor, though changes within a host were good to 28%."], "members": [{"member": "Cu_Zn–v_O", "HSE06": 0.84, "DD-r²SCAN": 0.88, "HISS": 0.95}, {"member": "Cu_Zn–Si_Zn", "note": "Its own record has further notes.", "HSE06": 0.88, "DD-r²SCAN": 0.95, "HISS": 0.97, "r²SCAN": 0.65}, {"member": "Cu_Zn–S_O", "note": "Its own record has further notes. In Cu_Zn–S_O(+2), S has left its site. HSE06's, DD-r²SCAN's, HISS's and r²SCAN's rest on an extended curve.", "HSE06": 2.24, "DD-r²SCAN": 2.27, "HISS": 2.52}, {"member": "Cu_Zn–Zn_i", "note": "Its own record has further notes. In Cu_Zn–Zn_i(+2), Cu has left its site. In Cu_Zn–Zn_i(+1), Cu has left its site. r²SCAN's rests on an extended curve.", "HSE06": 1.28, "DD-r²SCAN": 1.35, "HISS": 1.44}, {"member": "Cu_Zn–Sn_Zn", "note": "Its own record has further notes.", "HSE06": 0.91, "HISS": 1.02, "r²SCAN": 0.62}]}, {"quantity": "the classical barrier to capturing an electron, in eV, where the level is in the gap and the curves give one under 2.5", "methods_and_checks": ["DFT, in supercells of 120 to 224 sites, with the screened hybrid HSE06, r²SCAN with 1/ε∞ of exact exchange (DD-r²SCAN), the middle-range hybrid HISS and plain r²SCAN. Each has its own band edges and its own curves, along the line between the two charges' minima. A small v is a vacancy. These missed their lab check: half of 16 in HSE06 were 0.12 to 2.3 eV where the measured activation energy is under 0.09, so a high one doesn't show that the real capture is slow."], "members": [{"member": "Cu_Zn–v_O", "HSE06": 0.01, "DD-r²SCAN": 0.03, "HISS": 0.07}, {"member": "Cu_Zn–Si_Zn", "note": "Its own record has further notes.", "HSE06": 0.0, "DD-r²SCAN": 0.0, "HISS": 0.01, "r²SCAN": 0.01}, {"member": "Cu_Zn–S_O", "note": "Its own record has further notes. In Cu_Zn–S_O(+2), S has left its site. HSE06's is 0.1 to 0.3, by where the extension begins. DD-r²SCAN's and HISS's rest on an extended curve.", "DD-r²SCAN": 0.07}, {"member": "Cu_Zn–Zn_i", "note": "Its own record has further notes. In Cu_Zn–Zn_i(+2), Cu has left its site. In Cu_Zn–Zn_i(+1), Cu has left its site."}, {"member": "Cu_Zn–Sn_Zn", "note": "Its own record has further notes.", "HSE06": 0.0, "DD-r²SCAN": 0.0, "HISS": 0.02, "r²SCAN": 0.0}]}, {"quantity": "the classical barrier to capturing a hole, in eV, where the level is in the gap and the curves give one under 2.5", "methods_and_checks": ["DFT, in supercells of 120 to 224 sites, with the screened hybrid HSE06, r²SCAN with 1/ε∞ of exact exchange (DD-r²SCAN), the middle-range hybrid HISS and plain r²SCAN. Each has its own band edges and its own curves, along the line between the two charges' minima. A small v is a vacancy. These missed their lab check: half of 16 in HSE06 were 0.12 to 2.3 eV where the measured activation energy is under 0.09, so a high one doesn't show that the real capture is slow."], "members": [{"member": "Cu_Zn–v_O", "note": "HSE06's, DD-r²SCAN's and HISS's rest on an extended curve."}, {"member": "Cu_Zn–Si_Zn", "note": "Its own record has further notes. HISS's and r²SCAN's rest on an extended curve.", "r²SCAN": 0.0}, {"member": "Cu_Zn–S_O", "note": "Its own record has further notes. In Cu_Zn–S_O(+2), S has left its site. DD-r²SCAN's rests on an extended curve."}, {"member": "Cu_Zn–Zn_i", "note": "Its own record has further notes. In Cu_Zn–Zn_i(+2), Cu has left its site. In Cu_Zn–Zn_i(+1), Cu has left its site.", "DD-r²SCAN": 0.01, "HISS": 0.09}, {"member": "Cu_Zn–Sn_Zn", "note": "Its own record has further notes. r²SCAN's rests on an extended curve.", "r²SCAN": 0.0}]}]}